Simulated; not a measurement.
{"formula": "Ca4GdO(BO3)3", "space_group": "Cm", "property": "vacancy", "of": {"defect": "Gd vacancy", "ends_as": "Ca on Gd's site beside a vacancy of Ca", "charge": 0}, "method": {"name": "r²SCAN supercell, relaxed in a fixed cell", "program": "dft", "known_error": "In 25 pure metals the vacancy's energy was 0.3 eV from the measured one on average and up to 1.1 eV off, and five vacancies other than O's in compounds with a gap were 0.2 to 1.1 eV too low; no alloy or metallic compound was checked, and of magnetic compounds only two oxides, whose O vacancies were 0.3 and 0.9 eV too high."}, "notes": ["It is in an antiferromagnetic supercell of 108 atoms that repeats every 9.9 Å.", "In the compound the chemical potential of Gd is at most its element's, and wherever it is lower, the vacancy costs less by as much.", "Only the neutral defect was calculated, though in a crystal with a gap a charged one may cost less.", "The remaining notes are on the crystal's structure and ground state.", "The gap in r²SCAN is typically 20 to 30% too narrow, by our tests.", "r²SCAN can choose the wrong magnetic order, or give one to a crystal that really has none."], "caution": "Some of these results are doubtful; see the notes after them.", "values": {"formation_energy_with_its_atom_put_in_its_element_eV": 13.45, "the_same_with_no_atom_moved_eV": 15.39, "element_as": "ferromagnetic hcp Gd (space group P6_3/mmc)", "change_of_net_moment_muB": null}, "structure": {"cell": {"a": 8.077, "b": 15.998, "c": 3.552, "beta": 101.28}, "sites": [["Ca", "4b", 0, 0.1127, 0], ["Ca", "4b", 0.1227, 0.3175, 0.3293], ["Gd", "2a", 0.3592, 0, 0.6728], ["B", "2a", 0.7341, 0, 0.3733], ["B", "4b", 0.3093, 0.1944, 0.7549], ["O", "2a", 0.1855, 0, 0.0924], ["O", "2a", 0.5599, 0, 0.2765], ["O", "4b", 0.1521, 0.1718, 0.5572], ["O", "4b", 0.3201, 0.4253, 0.4214], ["O", "4b", 0.3279, 0.269, 0.9502], ["O", "4b", 0.4472, 0.1429, 0.7527]], "relaxed_in": "r²SCAN", "starting_structure": "a measured one from the Crystallography Open Database"}, "ground_state": {"method": "r²SCAN", "program": "dft", "energy_above_hull_meV_per_atom": 0, "magnetic_order": "antiferromagnetic"}, "notes_on_the_results": {"notes": ["Relaxing moves the nearest atoms: 6 O by up to 0.10 Å outwards. One Ca atom moves into the empty site and leaves its own, so the defect is an antisite beside a vacancy of Ca. The distances that shorten by 0.4 Å or more, to under 3.6 Å, are 1 Ca–Gd from 6.54 to 3.49 Å, 1 Ca–Gd from 3.94 to 3.54 Å, 1 Ca–O from 4.53 to 2.31 Å, 1 Ca–O from 5.85 to 2.32 Å, 1 Ca–O from 4.69 to 2.35 Å, 1 Ca–O from 5.67 to 2.39 Å and 6 more, which may include new bonds.", "It has a net moment of 4.00 μB. A state with another net moment lies within 0.01 eV of this one, so its moment is unsure. The crystal's gap in r²SCAN is 4.95 eV, and the vacancy leaves 3.0 empty states about 0.2 eV above the valence band.", "Many real oxides, nitrides and halides trap a hole on one or two anions beside a cation's vacancy, and a functional without exact exchange tends to spread it. So such a vacancy's empty levels may lie much deeper in the gap, and nothing here shows that it is a shallow acceptor.", "A learned potential (PET-OMat) gave DFT its first guess. It also pushed the atoms around this vacancy to look for other minima, and the lowest that it reached in that way led DFT to a higher form. Eight further starting structures for DFT had a new bond between two of the vacancy's anions, or one anion moved into the empty site. Those gave no clearly lower form. The potential also relaxed nearby atoms of other elements into the empty site. Only its lowest result was a further starting structure for DFT, with one Ca moved in from 4.1 Å away. That led to the lowest form. No run began with a new bond between the anions around the site that the Ca left, which might lower the form with the moved Ca. A form with the site still empty could persist behind a barrier, which wasn't calculated. Such a search can miss a still lower form. Also relaxed: the same site from a pushed guess, 0.33 eV higher (its largest move is O's 2.04 Å and its shortest new contact is O–O at 1.48 Å); the same site from its first guess, 0.64 eV higher (its largest move is O's 0.52 Å and its shortest new contact is Ca–O at 2.40 Å); the same site from a starting structure with an anion in the empty site, 0.70 eV higher (its largest move is O's 0.46 Å and its shortest new contact is Ca–O at 2.40 Å); the same site from a starting structure with an anion in the empty site, 0.73 eV higher; the same site from a starting structure with bonded anions, 1.47 eV higher; the same site from a starting structure with bonded anions, 1.89 eV higher; the same site from a starting structure with bonded anions, 2.15 eV higher. Part of that comparison is only on the relaxation's coarser k-points."]}, "run_times": {"this_property": ["The learned potential PET-OMat, relaxations of a supercell with a vacancy (107 atoms, 1 defect position): 3.3 min on 16 vCPUs (Intel Xeon).", "r²SCAN relaxation in a fixed cell, 12 runs (107 atoms, 6 k-points, spin-polarised): from 2.0 min (6 steps) to 6.4 min (25 steps) on 16 vCPUs (AMD EPYC), summing to 51 min.", "r²SCAN single point, 11 runs (spin-polarised): from 15 s (36 atoms, 18 k-points) to 3.4 min (107 atoms, 18 k-points) on 16 vCPUs (AMD EPYC), summing to 15 min.", "r²SCAN relaxation in a fixed cell, 3 runs (6 k-points, spin-polarised): from 1.8 min (108 atoms, 6 steps) to 11 min (107 atoms, 5 steps) on 16 vCPUs (Intel Xeon), summing to 15 min.", "r²SCAN single point, 2 runs (107 atoms, 6 k-points, spin-polarised): 11 to 15 min each on 4 vCPUs (Intel Xeon).", "r²SCAN single point, 2 runs (18 k-points, spin-polarised): 8.3 min (107 atoms) and 14 min (108 atoms) on 16 vCPUs (Intel Xeon).", "Together these used 30 vCPU-hours.", "Its runs, timed or not, include those on the perfect crystal, but not any shared ones behind its element's energy.", "Besides those, the learned potential PET-OMat, relaxations with an atom of another element moved into the empty site: 26 min on 16 vCPUs (AMD EPYC), for 64 vacancies at once."]}}